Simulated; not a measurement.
{"material": "amorphous SiO₂", "defect": "Ge in place of Si", "method": "These results are calculated by density functional theory, in the hybrid HSE06 unless a key names another functional. The film is modelled by 6 periodic cells, with no surface, which were chosen from 12 for a low energy, a wide gap and few dangling bonds. First the learned potential PET-MAD-S 1.6 quenched them from the melt at about 80 K/ps, with springs to keep hot anions from pairing. r²SCAN then aged each by keeping whichever of over 100 local disturbances lowered it, and r²SCAN+rVV10 relaxed it to zero stress. Plain r²SCAN then relaxed its atoms once more. Each site is a random Si atom of a cell. The film only relaxes about the defect, and isn't melted or annealed with it, so an impurity that was there during growth may be bonded otherwise. Our plane-wave PAW DFT code relaxed each charge at fixed volume and spin, first in r²SCAN (500 eV) from distorted starts and from the neighbouring charges' structures, and then in HSE06 (450 eV) from the best of those, at the k-point (¼, ¼, ¼), with Γ too for the band edges. Spin–orbit coupling and zero-point motion are left out. Charged cells have Kumagai and Oba's correction, and vertical levels that of Gake et al., both in our own code, with the film's dielectric constants from perturbation theory in r²SCAN, at Γ in one to three of its cells.", "known_error": "In our tests, mostly on vacancies, H and main-group guests in oxides and nitrides, a site's thermodynamic level in HSE06 moved by 0.05 eV in VASP at the same structures (root mean square), by 0.2 in a cell four times as large, and by 0.2 with 60% more starts, which moved a mean of six sites by 0.1. Most hardly moved, and a few by 1 eV or more. Those starts moved HSE06's vertical levels by 0.4 eV, and formation energies in both HSE06 and r²SCAN by 0.2, apart from two sites in Si₃N₄. Where we compared them, HSE06's gaps of such cells lay from about 1.5 eV under measured ones (SiO₂ and AlN) to about 1 over (Nb₂O₅), so whether a level near an edge is in a real film's gap isn't settled.", "check_against_measurements": "In HSE06, eleven vertical levels in amorphous oxides were 0.9 eV from measured absorption, photoemission and detrapping energies (root mean square), which misses our bar of 0.6, though an absorption also has the attraction that these leave out. The error in a change was 1.2 eV, against 2.1 for predicting none. HSE06's thermodynamic levels in two silicate glasses failed against redox potentials in melts: under 80% of pairs were in order, and changes were worse than predicting none. A melt compensates each charge and these cells don't, and the errors follow the defect's charge, by about 1 eV for each unit.", "warnings": ["Some of these results are doubtful; see the notes after them."], "definitions": "A level is the Fermi level at which two relaxed charges are equal in energy, whatever barrier lies between them. A vertical level keeps the atoms of its first charge, and has no attraction between electron and hole. Each method's edges are its own highest filled and lowest empty levels of the same cell with nothing added. They can be tail states, and they and the film's own traps can lie on the miscoordinated atoms that a fast quench leaves. U is the level at which a charge gains an electron less that at which it loses one. It is given only at sites where every carrier is on or beside the defect, and the spin on the Ge changes in both steps with no bond between anions made or broken, so its mean needn't be the difference of the mean levels. A carrier counts as spread if under about half of it lies in a sphere of 15 atoms' volume. So small a cell can't hold a shallow, hydrogen-like state. A state with no unpaired electron is spin-restricted. Each method has its own state of each charge, which is the lowest that it found, except that one with a spread carrier has to be 0.7 eV lower to count, and one with a carrier trapped elsewhere 0.5 eV. Charges that weren't tried can be lower, as the film itself can trap further carriers. A bond is any contact within 0.45 Å of the covalent radii's sum that no third atom bridges at over 80°. Formation energies have the Fermi level at the method's own valence edge, and exchange atoms with Ge and Si. They leave out what the glass itself gained, where undoing the defect shows a gain. If the Ge held all the change, its formal valence would be the charge plus 4. An atom's spin or share is that in its Voronoi cell.", "charges_tried": ["+1", "0", "−1", "−2"], "site": "5 of 6", "place_angstrom": [7.87, 10.96, 6.2], "bonds_of_the_Si_that_was_there_in_r2scan": "O at 1.60, O at 1.61, O at 1.61, O at 1.62 Å", "the_host_cells_atoms_by_number_of_bonds_in_r2scan": {"O": {"2": 72}, "Si": {"4": 36}}, "structure_before_relaxing_made_from_the_r2scan_host": {"lattice_angstrom": [[11.877, -0.06, -0.297], [-0.068, 11.385, -0.465], [-0.317, -0.476, 11.243]], "positions_angstrom": {"O1": [5.76, 6.25, 10.24], "O2": [6.48, -0.36, 7.38], "O3": [9.84, 4.15, 0.96], "O4": [4.8, 6.81, 7.69], "O5": [5.25, 3.54, -0.12], "O6": [11.4, 9.49, 7.95], "O7": [1.22, 1.02, 10.57], "O8": [0.94, 4.47, 8.99], "O9": [3.06, 2.71, 9.34], "O10": [4.76, 6.53, 3.7], "O11": [6.75, 5.13, 1.15], "O12": [8.39, 1.08, 6.36], "O13": [3.46, 5.29, 9.33], "O14": [11.2, 0.19, 5.59], "O15": [4.84, 10.05, 8.8], "O16": [8.43, 9.53, -0.23], "O17": [0.31, 7.93, 6.27], "O18": [10.52, 5.15, 7.31], "O19": [1.69, 4.62, 3.09], "O20": [1.73, 10.85, 5.32], "O21": [11.64, 9.66, 3.37], "O22": [7.74, 4.56, 10.16], "O23": [7.79, 10.16, 4.8], "O24": [3.38, 1.71, 6.04], "O25": [1.14, 8.69, 1.66], "O26": [3.09, -0.08, 7.99], "O27": [7.16, 10.96, 9.42], "O28": [11.54, 10.78, 1.01], "O29": [11.13, 3.67, 3.34], "O30": [5.88, 9.14, 3.41], "O31": [1.48, 3.14, 5.09], "O32": [8.21, 7.13, 0.59], "O33": [2.55, 6.49, 1.58], "O34": [5.38, 1.32, 9.15], "O35": [4.0, 4.14, 4.92], "O36": [0.9, 0.68, 3.74], "O37": [10.39, 8.42, 1.27], "O38": [9.08, 2.22, 2.79], "O39": [0.43, 2.06, 1.6], "O40": [10.5, 5.2, 9.89], "O41": [5.85, 4.47, 8.34], "O42": [8.43, 3.48, 5.41], "O43": [0.14, 6.98, 8.76], "O44": [8.76, 6.06, 5.4], "O45": [2.18, 11.55, 1.0], "O46": [9.72, 10.61, 9.69], "O47": [0.37, 5.49, 5.24], "O48": [2.37, 10.06, 9.78], "O49": [11.27, 2.87, 10.47], "O50": [2.61, 6.65, 6.09], "O51": [4.87, 4.12, 2.52], "O52": [2.78, 4.05, 7.15], "O53": [8.74, 4.79, 3.16], "O54": [9.83, 7.63, 7.18], "O55": [2.08, 3.88, 0.6], "O56": [8.58, 0.67, 0.89], "O57": [3.46, 8.61, 2.96], "O58": [8.94, 10.24, 7.17], "O59": [8.21, 9.15, 2.38], "O60": [2.93, 8.65, 7.65], "O61": [7.23, 0.16, 3.11], "O62": [4.5, 8.36, 5.51], "O63": [6.49, 4.88, 4.53], "O64": [12.04, 5.45, 0.88], "O65": [10.86, 0.6, 8.24], "O66": [10.53, 2.55, 6.63], "O67": [8.22, 3.13, 7.99], "O68": [8.02, 5.79, 7.86], "O69": [1.38, 7.4, 3.87], "O70": [1.12, 1.52, 7.31], "O71": [4.06, 1.26, -0.15], "O72": [6.72, 2.42, 1.75], "Si73": [2.38, 0.64, 6.76], "Si74": [1.17, 6.89, 5.38], "Si75": [8.08, 4.83, 4.62], "Si76": [5.0, 4.93, 3.92], "Si77": [8.91, 2.57, 6.63], "Si78": [0.38, 11.02, 4.43], "Si79": [1.68, 5.13, 1.58], "Si80": [2.34, -0.01, 11.17], "Si81": [4.96, 5.73, 8.9], "Si82": [11.41, 1.22, 6.86], "Si83": [0.97, 2.71, 0.21], "Si84": [2.16, 7.78, 2.51], "Si85": [0.64, 4.23, 4.26], "Si86": [2.52, 4.12, 8.73], "Si87": [3.27, 9.99, 8.44], "Si88": [7.87, 1.35, 2.16], "Si89": [11.62, 9.34, 1.76], "Si90": [11.41, 7.98, 7.39], "Si91": [5.91, 3.77, 1.33], "Si92": [10.19, 10.55, 8.15], "Si93": [8.62, 11.03, -0.79], "Si94": [7.47, 4.44, 8.57], "Si95": [5.99, -0.18, 8.91], "Si96": [4.7, 8.15, 3.91], "Si97": [9.28, 6.15, 6.92], "Si98": [3.75, 7.59, 6.74], "Si99": [-0.37, 5.43, 8.9], "Si100": [9.73, 3.69, 2.53], "Si101": [0.83, 0.6, 2.14], "Si102": [4.27, 1.99, 10.14], "Si103": [7.25, 6.03, -0.09], "Si104": [8.8, 8.56, 1.0], "Si105": [10.65, 4.21, 11.17], "Si106": [7.23, 10.04, 3.3], "Si107": [2.95, 3.27, 5.77], "Ge108": [7.87, 10.96, 6.2]}}, "gap_in_hse06_ev": 7.45, "gap_in_r2scan_ev": 6.3, "levels": [{"charges": "+1/0", "above_valence_edge_in_hse06_ev": -0.42, "below_conduction_edge_in_hse06_ev": 7.86, "notes_on_hse06": ["Here it lies below the valence edge, so charge +1 is at best metastable.", "Here the spin changes on the atoms beside the Ge, and hardly on the Ge itself."]}, {"charges": "0/−1", "above_valence_edge_in_hse06_ev": 6.93, "below_conduction_edge_in_hse06_ev": 0.52, "above_valence_edge_in_r2scan_ev": 5.91}, {"charges": "−1/−2", "above_valence_edge_in_hse06_ev": 6.82, "below_conduction_edge_in_hse06_ev": 0.63, "above_valence_edge_in_r2scan_ev": 5.89}, {"charges": "0/−2", "above_valence_edge_in_hse06_ev": 6.88, "below_conduction_edge_in_hse06_ev": 0.57, "above_valence_edge_in_r2scan_ev": 5.9}], "vertical_levels": [{"from_charge": "+1", "to_charge": "0", "above_valence_edge_in_hse06_ev": 0.88, "below_conduction_edge_in_hse06_ev": 6.56}, {"from_charge": "−1", "to_charge": "0", "above_valence_edge_in_hse06_ev": 4.19, "below_conduction_edge_in_hse06_ev": 3.25}, {"from_charge": "−1", "to_charge": "−2", "above_valence_edge_in_hse06_ev": 8.62, "below_conduction_edge_in_hse06_ev": -1.17, "notes_on_hse06": ["Here it lies within the conduction band."]}, {"from_charge": "−2", "to_charge": "−1", "above_valence_edge_in_hse06_ev": 4.76, "below_conduction_edge_in_hse06_ev": 2.69}], "u_by_charge_in_hse06_ev": {"−1": -0.11}, "states_in_hse06": [{"charge": "+1", "unpaired_electrons": 1, "carriers": "on or beside the defect", "correction_included_in_hse06_ev": 0.48, "bonds_of_the_added_Ge": "O at 1.69, O at 1.69, O at 1.74, O at 1.80 Å", "atoms_with_most_spin": [{"atom": "O12", "spin": 0.59, "from_the_added_atom_angstrom": 1.8, "bonds": "Si at 1.67, Ge at 1.80 Å"}, {"atom": "O2", "spin": 0.21, "from_the_added_atom_angstrom": 1.7, "bonds": "Si at 1.67, Ge at 1.74 Å"}, {"atom": "O66", "spin": 0.13, "from_the_added_atom_angstrom": 4.0, "bonds": "Si at 1.60, Si at 1.63 Å"}], "other_minima": [{"uncorrected_energy_over_this_in_hse06_ev": -0.17, "unpaired_electrons": 1, "carriers": "some trapped elsewhere in the film"}, {"uncorrected_energy_over_this_in_hse06_ev": -0.08, "unpaired_electrons": 1, "carriers": "some trapped elsewhere in the film"}], "unpaired_electrons_tried_in_either_method": [1], "starts": {"HSE06": 3, "r²SCAN": 9}, "largest_force_ev_per_angstrom": 0.042, "relaxed_positions_of_atoms_that_moved_over_0.15_angstrom": {"O2": [6.44, -0.2, 7.31], "O6": [11.45, 9.4, 8.07], "O23": [7.95, 10.02, 4.66], "O27": [7.25, 11.03, 9.29], "O58": [9.03, 10.07, 7.27], "O59": [8.09, 9.16, 2.21], "Ge108": [7.93, 10.75, 6.18]}}, {"charge": "0", "unpaired_electrons": 0, "lowest_of_the_charges_tried_at_fermi_levels": "below 6.88 eV", "formation_energy_in_r2scan_ev": 3.97, "bonds_of_the_added_Ge": "O at 1.72, O at 1.72, O at 1.72, O at 1.74 Å", "unpaired_electrons_tried_in_either_method": [0], "starts": {"HSE06": 1, "r²SCAN": 7}, "largest_force_ev_per_angstrom": 0.022, "relaxed_positions_of_atoms_that_moved_over_0.15_angstrom": {"O12": [8.4, 1.13, 6.21], "O23": [7.85, 10.02, 4.7], "O59": [8.09, 9.15, 2.24]}}, {"charge": "−1", "unpaired_electrons": 1, "carriers": "on or beside the defect", "formation_energy_in_r2scan_ev": 9.88, "correction_included_in_hse06_ev": 0.4, "bonds_of_the_added_Ge": "O at 1.81, O at 1.81, O at 1.90, O at 1.91 Å", "atoms_with_most_spin": [{"atom": "Ge108", "spin": 0.5}, {"atom": "O23", "spin": 0.18, "from_the_added_atom_angstrom": 1.9, "bonds": "Si at 1.59, Ge at 1.91 Å"}, {"atom": "O2", "spin": 0.15, "from_the_added_atom_angstrom": 1.9, "bonds": "Si at 1.58, Ge at 1.90 Å"}], "unpaired_electrons_tried_in_either_method": [1], "starts": {"HSE06": 1, "r²SCAN": 15}, "largest_force_ev_per_angstrom": 0.031, "relaxed_positions_of_atoms_that_moved_over_0.15_angstrom": {"O1": [5.86, 6.21, 10.11], "O2": [6.28, -0.05, 7.39], "O5": [5.11, 3.62, 0.05], "O8": [1.01, 4.51, 9.12], "O12": [8.42, 0.82, 6.19], "O15": [4.83, 10.19, 8.89], "O16": [8.63, 9.43, -0.55], "O18": [10.66, 5.04, 7.38], "O22": [7.7, 4.34, 10.04], "O23": [8.29, 9.95, 4.33], "O32": [8.41, 7.0, 0.29], "O34": [5.41, 1.43, 9.37], "O42": [8.24, 3.27, 5.32], "O44": [8.99, 5.81, 5.38], "O46": [9.79, 10.77, 9.67], "O51": [5.09, 4.13, 2.67], "O53": [8.59, 4.65, 3.14], "O54": [9.88, 7.48, 7.18], "O56": [8.58, 0.51, 0.89], "O58": [8.95, 10.07, 7.25], "O59": [7.83, 9.04, 1.88], "O63": [6.5, 5.06, 4.74], "O66": [10.41, 2.47, 6.51], "O67": [8.1, 2.91, 7.87], "O68": [8.11, 5.58, 7.79], "Si77": [8.77, 2.31, 6.49], "Si94": [7.45, 4.25, 8.44], "Si97": [9.4, 5.98, 6.92], "Si102": [4.24, 2.04, 10.27], "Si103": [7.34, 5.94, -0.24], "Si104": [8.8, 8.49, 0.75], "Si106": [7.29, 9.96, 3.1], "Ge108": [7.7, 10.55, 6.04]}}, {"charge": "−2", "unpaired_electrons": 0, "carriers": "on or beside the defect", "lowest_of_the_charges_tried_at_fermi_levels": "above 6.88 eV", "formation_energy_in_r2scan_ev": 15.77, "correction_included_in_hse06_ev": 1.68, "bonds_of_the_added_Ge": "O at 1.89, O at 1.91, O at 1.94 Å", "unpaired_electrons_tried_in_either_method": [0, 2], "starts": {"HSE06": 1, "r²SCAN": 16}, "largest_force_ev_per_angstrom": 0.044, "relaxed_positions_of_atoms_that_moved_over_0.15_angstrom": {"O1": [5.9, 6.19, 10.08], "O2": [6.37, 0.11, 7.56], "O5": [5.01, 3.64, 0.2], "O8": [1.04, 4.57, 9.18], "O12": [8.45, 0.76, 6.12], "O15": [4.83, 10.27, 8.96], "O16": [8.88, 9.42, -0.65], "O18": [10.71, 5.04, 7.41], "O22": [7.7, 4.28, 10.01], "O23": [8.67, 9.73, 3.8], "O25": [1.03, 8.57, 1.69], "O27": [7.16, 11.01, 9.59], "O28": [11.44, 10.68, 1.07], "O32": [8.48, 6.96, 0.18], "O34": [5.44, 1.5, 9.54], "O37": [10.22, 8.4, 1.42], "O41": [5.85, 4.43, 8.17], "O42": [8.16, 3.24, 5.3], "O44": [9.06, 5.73, 5.4], "O45": [2.04, 11.45, 0.93], "O46": [9.84, 10.94, 9.68], "O51": [5.25, 4.07, 2.77], "O53": [8.53, 4.65, 3.16], "O54": [9.88, 7.47, 7.17], "O56": [8.74, 0.44, 0.99], "O58": [8.84, 10.11, 7.38], "O59": [7.56, 9.05, 1.5], "O60": [3.1, 8.75, 7.65], "O61": [7.15, 0.11, 2.99], "O63": [6.51, 5.14, 4.85], "O66": [10.38, 2.49, 6.44], "O67": [8.1, 2.86, 7.83], "O68": [8.14, 5.54, 7.79], "O69": [1.52, 7.42, 3.94], "O71": [3.92, 1.31, -0.02], "O72": [6.89, 2.39, 1.57], "Si75": [8.05, 4.7, 4.69], "Si76": [5.1, 5.01, 4.07], "Si77": [8.74, 2.25, 6.44], "Si81": [5.06, 5.73, 8.76], "Si82": [11.33, 1.22, 6.72], "Si89": [11.51, 9.25, 1.84], "Si91": [6.06, 3.77, 1.41], "Si93": [8.77, 11.03, -0.85], "Si94": [7.46, 4.2, 8.41], "Si95": [6.03, 0.04, 9.08], "Si97": [9.44, 5.95, 6.94], "Si99": [-0.29, 5.48, 9.02], "Si102": [4.21, 2.08, 10.38], "Si103": [7.37, 5.91, -0.28], "Si104": [8.78, 8.48, 0.65], "Si106": [7.41, 9.86, 2.93], "Ge108": [7.55, 10.48, 6.01]}}], "notes_on_the_results": {"warnings": ["HSE06 often shares a hole between two O in silica, as at five of our six sites of Al there, where spin resonance finds it on one."]}}